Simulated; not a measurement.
{"formula": "K3Na2TlBr6", "space_group": "C2/m", "property": "relaxed structure and formation energy", "method": {"name": "r²SCAN+rVV10", "program": "our DFT code"}, "notes": ["A learned potential took the relaxation's first steps, and DFT finished it. No distortion of lower symmetry was looked for, except any that an order of spins or orbitals brings, so the crystal may be unstable against one.", "The values with spin–orbit coupling rest on a further run, with no atom moved. All the others leave it out. In our tests on six compounds, our DFT code and VASP differed by 0.01 eV per atom on average in the coupling's effect on the formation energy.", "The hull is built from a list of measured and predicted phases of these elements, in the same method. Most of those were relaxed by a learned potential and then loosely by DFT, which in a few left the potential's cell as it was.", "Without spin–orbit coupling, which lowers free atoms of Tl, Pb, Bi and Po, the cohesive energy is too high.", "A label such as K1 counts that element's sites, in the structure's order.", "The formation energy is relative to bcc K, bcc Na, hcp Tl and solid Br₂.", "Our list of phases has no other structure of this formula, so none was compared.", "Without spin–orbit coupling, the gap in r²SCAN+rVV10 of a halide of Tl or Pb is typically about 10% too narrow.", "With spin–orbit coupling a gap in r²SCAN+rVV10 is usually too narrow, so it needn't be nearer the real one than the gap without."], "values": {"formation_energy_eV_per_atom": -1.722, "energy_above_hull_meV_per_atom": 26, "cohesive_energy_eV_per_atom": 3.08, "band_gap_eV": 4.07, "gap_is_direct": false, "least_direct_gap_eV": 4.1, "density_g_per_cm3": 3.65, "volume_Å3_per_atom": 32.1, "magnetic_order": "none", "formation_energy_with_spin_orbit_eV_per_atom": -1.706, "band_gap_with_spin_orbit_eV": 3.8, "least_direct_gap_with_spin_orbit_eV": 3.83, "dimensions_of_bonding": 3, "is_polar": false, "nearest_neighbours_Å": {"Na–Br": 2.99, "K–Br": 3.15, "Tl–Br": 3.23}, "neighbours": {"K1": "6 Br (4 at 3.15 and 2 at 3.26 Å) [KBr₆ octahedron, angles 85 to 95°]", "K2": "6 Br at 3.19 to 3.31 Å [KBr₆ octahedron, angles 84 to 95°]", "Na": "6 Br at 2.99 to 3.08 Å [NaBr₆ octahedron, angles 86 to 94°]", "Tl": "6 Br (4 at 3.23 and 2 at 3.25 Å) [TlBr₆ octahedron, angles 83 to 97°]", "Br1": "2 Na at 3.08 Å, 3 K (1 at 3.19 and 2 at 3.31 Å) and 1 Tl at 3.25 Å", "Br2": "3 Na (1 at 2.99 and 2 at 3.06 Å) and 3 K (1 at 3.26 and 2 at 3.30 Å)", "Br3": "1 Na at 3.04 Å, 3 K (2 at 3.15 and 1 at 3.29 Å) and 2 Tl at 3.23 Å"}, "lowest_mixture_of_other_formulas": [{"formula": "KBr", "space_group": "Fm-3m", "share_of_atoms": 0.5, "formation_energy_eV_per_atom": -1.979, "structure_is_from": "the Materials Project"}, {"formula": "NaBr", "space_group": "Fm-3m", "share_of_atoms": 0.333, "formation_energy_eV_per_atom": -1.8, "structure_is_from": "the Materials Project"}, {"formula": "TlBr", "space_group": "Pm-3m", "share_of_atoms": 0.167, "formation_energy_eV_per_atom": -0.954, "structure_is_from": "the Materials Project"}], "energy_above_that_mixture_meV_per_atom": 26}, "structure": {"cell": {"a": 19.481, "b": 4.481, "c": 9.043, "beta": 102.61}, "sites": [["K", "2a", 0, 0, 0], ["K", "4i", 0.3381, 0, 0.6651], ["Na", "4i", 0.3287, 0, 0.1581], ["Tl", "2c", 0, 0, 0.5], ["Br", "4i", 0.1705, 0, 0.6075], ["Br", "4i", 0.1717, 0, 0.0728], ["Br", "4i", 0.4888, 0, 0.2383]], "relaxed_in": "r²SCAN+rVV10", "before_relaxation": {"source": "a calculated one from the Alexandria database", "space_group": "C2/m", "cell": {"a": 19.978, "b": 4.59, "c": 9.23, "beta": 103}, "sites": [["K", "2a", 0, 0, 0], ["K", "4i", 0.3362, 0, 0.6668], ["Na", "4i", 0.3288, 0, 0.1587], ["Tl", "2c", 0, 0, 0.5], ["Br", "4i", 0.1697, 0, 0.6046], ["Br", "4i", 0.1722, 0, 0.0715], ["Br", "4i", 0.4906, 0, 0.2395]]}}, "notes_on_the_results": {"notes": ["Through its 6 Br, Na shares edges with 4 Na and 2 Tl. Through its 6 Br, Tl shares edges with 4 Na and 2 Tl. That count leaves out K.", "No moments survive from a start with parallel spins.", "The band gap is indirect, from the zone-boundary point k = (0, 0, 0.5) to the zone-boundary point k = (1, 0, −0.5). The least direct gap lies at the zone-boundary point k = (1, 0, −0.5). Here k is in the reciprocal axes of the conventional cell."], "on_the_method": {"known_error": "On compounds with a large volume per atom in our tests, it missed measured formation enthalpies by 0.06 eV per atom and volumes by 1.7% on average. Its competing phases and elements may have used any of our builds. Put on one zero, their energies agreed within 0.13 meV per atom in nine of ten, but about one magnetic run in fifty ended in another state."}}, "run_times": {"relaxation_and_ground_state": ["The learned potential PET-MAD, first guess at the structure, which DFT may not use (12 atoms): 16 s on 4 vCPUs (AMD EPYC).", "Our DFT code, r²SCAN+rVV10 single point, 2 runs (12 atoms): 11 s (25 k-points) and 20 s (24 k-points, spin-polarised) on 4 vCPUs (Intel Xeon).", "Our DFT code, r²SCAN+rVV10 relaxation, 2 runs (12 atoms): 7 s (24 k-points, 5 steps) and 12 s (108 k-points, 2 steps) on 16 vCPUs (Intel Xeon).", "Our DFT code, r²SCAN+rVV10 single point with band energies (12 atoms, 24 k-points, bands at 79 k-points): 7 s on 16 vCPUs (Intel Xeon).", "Our DFT code, r²SCAN+rVV10 single point with band energies (12 atoms, 24 k-points, bands at 21 k-points): 16 s on 4 vCPUs (Intel Xeon).", "Our DFT code, r²SCAN+rVV10+SOC single point with band energies, 2 runs (12 atoms, 25 k-points): 8 s (bands at 12 k-points) and 15 s (with a search for the band edges over many further k-points) on 16 vCPUs (Intel Xeon).", "Together these used 17 vCPU-minutes."]}}